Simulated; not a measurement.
{"material": "amorphous SiO₂/largely crystalline HfO₂ with an oxide layer of 50% Al and 50% Sn", "family": "dipole layers between amorphous silica and largely crystalline hafnia", "design": {"dopant": "Al", "codopant": "Sn", "share": 50}, "added_cations_1e14_per_cm2": {"Al": 3.63, "Sn": 3.63}, "method": "Learned potentials made this structure. NEP89 quenched the two films, and PET-MAD relaxed them, and then, with every mass set to 25 u, melted the middle of the stack at 5000 K, held it at 3200 K for 4.5 ps, cooled it to 1400 K in 9 ps and then to 100 K, and relaxed it. r²SCAN at 500 eV (PAW, Γ point, dipole correction) then relaxed it for up to 12 steps, towards 0.12 eV/Å. Atoms tagged 0 stayed where the potentials put them, and those tagged 2 moved as one body. The undoped stacks' and crystalline oxides' values were calculated beforehand in the DFT code, with the same PAW files. A threshold shift is the vacuum step of a blank, which is the same stack with a layer of HfO₂, less this stack's.", "check_against_measurements": "This method missed its check: for six elements, differences between mean shifts were 0.32 V off, where 0.25 was allowed and predicting no change gives 0.44. That supports a large change's direction, and not its size. The other quantities are unchecked. Measured with Al alone, in other stacks: +40 mV for each 10¹⁴/cm² (Suarez-Segovia et al., IEEE Electron Device Letters), and +0.12 V for 0.56 nm of its oxide (Zheng et al., IEEE Transactions on Electron Devices, 2022). No measured shift was compared for Sn.", "limits": "There is no silicon channel, gate metal or fixed charge, and the layer was put at the interface by hand. The potentials have no explicit long-range electrostatics. PET-MAD's energies favour large dipoles more than r²SCAN's do, so it probably exaggerates differences between layers. The slab's free faces can set its gap. The melt's height is fixed by an assumed volume for each oxide, which the added thickness mostly repeats.", "note": "This is one small glass. Its step scatters from glass to glass by 0.6 to 1.2 V, depending on the layer, so only the mean of many is a prediction. A state's shares are as the DFT code divides it among the atoms, and another division would give other shares.", "zero_of_the_shifts": "The blank only adds HfO₂ to HfO₂, which should shift nothing, yet its vacuum step lies 0.26 ± 0.05 V from that of the stack with no layer, for an unknown cause. So the zero of these shifts is unsure by about that much, and those from the blank were mostly more negative than the measured ones.", "threshold_shift_of_all_cells_V": {"mean": 0.034, "standard_error": 0.079, "cells": 118, "mean_from_the_stack_with_no_layer": 0.298}, "left_out_of_the_mean_because": "the gap was under 0.2 eV", "r2SCAN": {"vacuum_step_hafnia_less_silica_eV": -0.731, "slab_gap_eV": 0.017, "highest_filled_state_shares": {"O": 0.79, "Si": 0.02, "Hf": 0.02, "Al": 0.0, "Sn": 0.17}, "lowest_empty_state_shares": {"O": 0.78, "Si": 0.02, "Hf": 0.02, "Al": 0.0, "Sn": 0.18}, "threshold_shift_V": -1.214, "largest_force_left_eV_per_angstrom": 0.059, "dopants": {"Al": {"effective_coordination_number": 4.56, "oxygen_bond_angstrom": 1.824, "share_of_its_oxygens_on_Si": 0.26, "share_of_its_oxygens_on_Hf": 0.79}, "Sn": {"effective_coordination_number": 4.6, "oxygen_bond_angstrom": 2.033, "share_of_its_oxygens_on_Si": 0.61, "share_of_its_oxygens_on_Hf": 0.28}}, "Si_O_Si_bridges": 38, "oxygens_on_one_Si": 20, "O_O_bonds": 0}, "structure_from_the_learned_potentials": {"cell_angstrom": [10.5, 10.5, 29.0], "elements": "O O O O O Si Si O Si Si Si Si O O O O O O Si O O O Si O Si Si O Si Si O O O O O O Si O O O O Si O O O O Si Si Si O O O Si Si Si O O O O O O O Si O O O Si O O Si Si O O Hf Hf O Hf Hf O Hf O O O O O Hf O O O O Hf O O Hf Hf Hf Hf Hf O Hf O O Hf Hf O O O O O O O O Hf O O Hf O Hf O O O O O Hf O O Hf O O O O O Hf O O O O Hf O Hf O O O Hf O Al O O O Al Sn Sn O O Sn O O Al O O O O O O O Sn Al", "tags": "1110001010101101001111000100110001011100111010110101001111011100011100002121211222111211111221211111222121112222222222212111111221222111211212221111111111111111111111", "positions_angstrom": [[7.539, 0.504, 10.074], [0.839, 8.082, 8.817], [7.92, 10.159, 15.633], [3.056, 2.138, 5.371], [9.836, 2.84, 7.663], [6.588, 8.017, 8.62], [1.377, 4.058, 16.041], [6.633, 6.939, 7.416], [2.411, 8.239, 9.25], [5.746, 5.693, 6.928], [8.602, 4.344, 13.403], [9.728, 3.36, 6.109], [9.579, 9.37, 10.424], [9.032, 2.807, 13.312], [7.892, 8.933, 8.465], [1.693, 0.2, 11.565], [4.562, 0.267, 6.538], [6.863, 2.815, 7.603], [6.706, 7.804, 11.666], [3.27, 1.921, 10.444], [8.055, 0.256, 12.61], [6.435, 7.28, 10.118], [1.737, 2.535, 6.204], [1.404, 1.349, 7.28], [3.181, 6.99, 6.783], [10.336, 6.875, 9.328], [0.522, 5.616, 8.612], [4.098, 9.515, 7.404], [9.767, 8.22, 11.585], [2.829, 9.301, 13.503], [2.936, 9.624, 8.556], [5.341, 8.984, 8.294], [10.031, 4.957, 6.234], [3.117, 7.879, 16.197], [1.696, 6.51, 6.382], [1.744, 1.687, 10.976], [2.542, 8.336, 10.88], [0.428, 8.702, 12.598], [3.284, 7.019, 8.418], [5.412, 4.876, 8.289], [5.95, 7.182, 14.445], [0.646, 1.786, 9.754], [0.556, 5.456, 16.217], [1.871, 3.975, 6.973], [5.546, 3.038, 9.97], [6.883, 3.196, 6.008], [5.25, 1.862, 15.303], [4.636, 2.432, 11.18], [3.531, 8.483, 6.282], [9.764, 5.399, 13.877], [0.426, 2.668, 5.248], [1.92, 9.227, 12.159], [5.512, 3.273, 8.403], [0.095, 1.511, 8.236], [8.775, 6.607, 9.1], [7.976, 4.889, 12.011], [10.47, 6.885, 10.942], [10.34, 0.661, 17.201], [6.562, 4.777, 5.879], [7.68, 4.568, 14.783], [8.286, 7.82, 12.092], [8.63, 10.078, 9.31], [9.449, 0.382, 8.138], [4.343, 6.039, 6.203], [8.344, 2.953, 5.401], [6.852, 0.269, 11.569], [5.573, 1.244, 11.71], [6.14, 9.303, 11.611], [0.892, 5.282, 7.074], [4.426, 1.811, 6.161], [4.299, 2.592, 7.584], [5.72, 2.302, 5.313], [7.394, 1.821, 23.322], [4.011, 3.555, 19.483], [2.141, 0.678, 23.741], [1.465, 7.135, 17.171], [3.893, 1.828, 23.321], [7.514, 7.41, 15.019], [10.434, 7.845, 19.776], [2.138, 5.931, 23.749], [0.391, 3.081, 21.742], [9.141, 8.371, 23.69], [5.798, 8.676, 17.47], [1.178, 3.425, 17.511], [7.351, 8.459, 19.226], [5.646, 0.677, 23.744], [5.26, 6.233, 15.527], [3.307, 7.375, 18.723], [2.292, 1.981, 19.344], [8.617, 1.58, 18.151], [7.36, 0.113, 18.53], [0.389, 5.606, 21.934], [3.889, 7.081, 23.319], [3.572, 9.594, 15.319], [9.142, 9.739, 22.212], [1.615, 0.325, 18.583], [7.567, 5.042, 19.25], [8.065, 5.231, 17.16], [0.621, 3.47, 19.503], [9.119, 9.381, 20.054], [9.139, 5.929, 23.752], [0.39, 1.824, 23.322], [5.642, 9.742, 22.216], [4.998, 1.932, 19.033], [5.641, 5.933, 23.748], [8.325, 8.34, 17.344], [5.667, 3.093, 16.232], [6.297, 6.656, 18.832], [7.394, 0.356, 21.924], [5.64, 3.12, 23.696], [9.142, 3.116, 23.704], [2.14, 9.745, 22.212], [2.138, 8.372, 23.685], [0.39, 8.332, 21.732], [7.392, 7.078, 23.321], [0.39, 0.359, 21.926], [9.141, 4.488, 22.229], [7.4, 3.079, 21.743], [5.637, 8.374, 23.691], [3.472, 10.018, 18.41], [3.892, 8.333, 21.733], [10.213, 0.256, 14.677], [9.064, 6.109, 15.583], [5.74, 4.433, 20.143], [0.992, 2.777, 15.049], [5.326, 0.237, 18.269], [10.476, 7.722, 15.714], [7.396, 8.328, 21.734], [3.89, 5.606, 21.936], [4.085, 4.84, 17.959], [3.894, 0.359, 21.928], [5.641, 4.494, 22.226], [2.143, 3.119, 23.696], [2.239, 4.419, 20.185], [9.323, 4.358, 20.065], [8.484, 2.288, 16.184], [0.389, 7.08, 23.318], [8.671, 6.889, 19.667], [4.742, 6.63, 17.497], [9.14, 0.672, 23.742], [0.593, 8.809, 17.999], [7.393, 5.605, 21.935], [2.138, 4.492, 22.225], [3.893, 3.081, 21.739], [0.773, 1.184, 15.702], [10.169, 1.697, 19.382], [0.75, 6.306, 18.801], [4.256, 3.502, 12.328], [6.915, 8.812, 16.114], [9.709, 9.43, 16.286], [2.767, 3.209, 13.634], [1.965, 9.442, 20.158], [3.763, 1.772, 14.578], [8.102, 4.788, 9.995], [5.929, 6.957, 12.835], [5.475, 8.739, 14.823], [7.329, 3.689, 16.4], [2.116, 0.228, 16.314], [2.692, 4.507, 15.147], [6.392, 1.591, 14.239], [5.446, 9.356, 19.994], [7.497, 3.189, 18.329], [1.483, 2.738, 12.191], [5.007, 0.482, 16.239], [8.348, 1.233, 14.315], [3.657, 8.741, 19.774]]}, "structure_after_r2SCAN": {"cell_angstrom": [10.5, 10.5, 29.0], "elements": "O O O O O Si Si O Si Si Si Si O O O O O O Si O O O Si O Si Si O Si Si O O O O O O Si O O O O Si O O O O Si Si Si O O O Si Si Si O O O O O O O Si O O O Si O O Si Si O O Hf Hf O Hf Hf O Hf O O O O O Hf O O O O Hf O O Hf Hf Hf Hf Hf O Hf O O Hf Hf O O O O O O O O Hf O O Hf O Hf O O O O O Hf O O Hf O O O O O Hf O O O O Hf O Hf O O O Hf O Al O O O Al Sn Sn O O Sn O O Al O O O O O O O Sn Al", "tags": "1110001010101101001111000100110001011100111010110101001111011100011100002121211222111211111221211111222121112222222222212111111221222111211212221111111111111111111111", "positions_angstrom": [[7.471, 0.583, 9.961], [0.831, 8.107, 8.792], [7.766, 10.363, 15.449], [3.056, 2.138, 5.371], [9.836, 2.84, 7.663], [6.588, 8.017, 8.62], [1.21, 4.203, 15.79], [6.633, 6.939, 7.416], [2.406, 8.242, 9.231], [5.746, 5.693, 6.928], [8.398, 4.456, 13.131], [9.728, 3.36, 6.109], [9.521, 9.431, 10.414], [8.797, 2.924, 12.951], [7.892, 8.933, 8.465], [1.685, 0.222, 11.457], [4.562, 0.267, 6.538], [6.863, 2.815, 7.603], [6.679, 7.804, 11.599], [3.213, 2.001, 10.326], [7.835, 0.222, 12.517], [6.517, 7.108, 10.06], [1.737, 2.535, 6.204], [1.404, 1.349, 7.28], [3.181, 6.99, 6.783], [10.347, 6.895, 9.273], [0.522, 5.616, 8.612], [4.098, 9.515, 7.404], [9.715, 8.273, 11.548], [2.786, 9.37, 13.413], [2.936, 9.624, 8.556], [5.341, 8.984, 8.294], [10.031, 4.957, 6.234], [2.993, 7.987, 16.016], [1.696, 6.51, 6.382], [1.713, 1.722, 10.9], [2.506, 8.317, 10.858], [0.396, 8.732, 12.535], [3.284, 7.019, 8.418], [5.412, 4.876, 8.289], [5.812, 7.315, 14.308], [0.583, 1.812, 9.739], [0.386, 5.606, 15.883], [1.871, 3.975, 6.973], [5.578, 3.058, 9.969], [6.883, 3.196, 6.008], [5.114, 2.019, 15.073], [4.569, 2.455, 11.104], [3.531, 8.483, 6.282], [9.571, 5.52, 13.53], [0.426, 2.668, 5.248], [1.882, 9.264, 12.087], [5.512, 3.273, 8.403], [0.095, 1.511, 8.236], [8.793, 6.666, 8.893], [7.677, 5.07, 11.782], [10.338, 6.911, 10.882], [10.185, 0.844, 16.926], [6.562, 4.777, 5.879], [7.497, 4.713, 14.497], [8.23, 7.873, 12.066], [8.591, 10.127, 9.283], [9.449, 0.382, 8.138], [4.343, 6.039, 6.203], [8.344, 2.953, 5.401], [6.714, 0.267, 11.399], [5.386, 1.157, 11.585], [6.099, 9.253, 11.252], [0.892, 5.282, 7.074], [4.426, 1.811, 6.161], [4.299, 2.592, 7.584], [5.72, 2.302, 5.313], [7.193, 2.042, 23.028], [3.766, 3.7, 19.225], [1.94, 0.899, 23.447], [1.272, 7.279, 16.885], [3.692, 2.049, 23.028], [7.379, 7.572, 14.829], [10.254, 8.019, 19.5], [1.937, 6.152, 23.455], [0.19, 3.302, 21.449], [8.94, 8.592, 23.397], [5.621, 8.838, 17.239], [0.98, 3.611, 17.26], [7.184, 8.65, 19.014], [5.445, 0.898, 23.451], [5.121, 6.36, 15.364], [3.114, 7.536, 18.524], [2.1, 2.16, 19.06], [8.438, 1.743, 17.848], [7.18, 0.296, 18.3], [0.187, 5.828, 21.641], [3.688, 7.302, 23.025], [3.479, 9.732, 15.218], [8.94, 9.96, 21.919], [1.459, 0.493, 18.282], [7.408, 5.223, 18.939], [7.927, 5.419, 16.861], [0.403, 3.65, 19.242], [8.958, 9.568, 19.765], [8.938, 6.15, 23.458], [0.189, 2.045, 23.028], [5.441, 9.963, 21.922], [4.816, 2.111, 18.812], [5.44, 6.154, 23.455], [8.162, 8.544, 17.14], [5.503, 3.288, 15.965], [6.113, 6.824, 18.606], [7.192, 0.577, 21.63], [5.439, 3.341, 23.402], [8.941, 3.337, 23.411], [1.939, 9.966, 21.919], [1.937, 8.594, 23.391], [0.189, 8.554, 21.438], [7.19, 7.299, 23.027], [0.189, 0.58, 21.633], [8.94, 4.709, 21.936], [7.199, 3.3, 21.449], [5.436, 8.595, 23.397], [3.311, 10.16, 18.078], [3.691, 8.554, 21.439], [10.055, 0.39, 14.41], [8.934, 6.242, 15.276], [5.553, 4.608, 19.836], [0.829, 2.933, 14.798], [5.166, 0.422, 18.059], [10.275, 7.879, 15.447], [7.195, 8.549, 21.441], [3.689, 5.827, 21.642], [3.858, 5.009, 17.702], [3.693, 0.58, 21.635], [5.44, 4.715, 21.933], [1.942, 3.34, 23.403], [2.021, 4.618, 19.894], [9.127, 4.562, 19.786], [8.352, 2.492, 15.879], [0.188, 7.301, 23.025], [8.5, 7.069, 19.408], [4.544, 6.815, 17.295], [8.939, 0.894, 23.449], [0.436, 8.979, 17.698], [7.192, 5.826, 21.641], [1.937, 4.713, 21.932], [3.692, 3.302, 21.446], [0.617, 1.326, 15.415], [9.929, 1.897, 19.105], [0.548, 6.476, 18.495], [4.219, 3.574, 12.208], [6.782, 8.992, 15.919], [9.549, 9.59, 16.066], [2.686, 3.35, 13.467], [1.788, 9.659, 19.861], [3.629, 1.877, 14.377], [7.778, 5.155, 9.823], [5.798, 7.03, 12.708], [5.355, 8.878, 14.627], [7.179, 3.869, 16.13], [1.959, 0.395, 16.054], [2.566, 4.646, 14.954], [6.266, 1.839, 13.995], [5.25, 9.554, 19.735], [7.327, 3.366, 18.017], [1.418, 2.79, 12.078], [4.938, 0.652, 16.017], [8.209, 1.378, 14.081], [3.465, 8.933, 19.521]]}, "run_times": ["melt and quench of 2 cells with the learned potential PET-MAD, 64 runs (166 atoms): 2,218 to 4,771 s each on 4 vCPUs (AMD EPYC, Intel Xeon).", "r²SCAN relaxation, 128 runs (166 atoms): 93 to 1,556 s each on 16 vCPUs (AMD EPYC, Intel Xeon).", "HSE06 single point, 4 runs (166 atoms): 420 to 564 s each on 16 vCPUs (AMD EPYC)."]}